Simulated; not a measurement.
{"formula": "Co3InSnS2", "space_group": "R-3m", "property": "point defect", "of": {"defect": "Sn vacancy"}, "method": {"name": "r²SCAN supercell at one k-point, searched from several starting structures in PBEsol, corrected for its size, and set against HSE06's band edges", "program": "VASP 6.6.1, with our DFT code for the band edges and the permittivity, and pydefect 0.10.1 for the correction", "known_error": "This sort of defect wasn't checked systematically, but donors' levels deeper than 0.1 eV were 0.4 eV from measured ones on average, and anion vacancies' 0.6 eV; formation energies were 0.5 eV off for Schottky and Frenkel pairs, nearly all in halides, and a like calculation of neutral oxygen vacancies was 0.8 eV off."}, "notes": ["Charges from +2 to −4 were calculated, in a supercell of 56 atoms whose images lie 10.5 Å apart. There, at one mean-value k-point, away from Γ, VASP relaxed 21 defect structures with PBEsol, and then, with r²SCAN, the best at each charge that the defect held. A relaxation stops, often at its first step in the second functional, once it is predicted to gain under 4 meV more in the first or 8 meV in the second, and that gain is counted. One that runs out of steps may have up to 50 meV left. The size correction (after Kumagai and Oba) uses a static permittivity of 51 to 52 by axis.", "The remaining notes are on the crystal's structure and ground state.", "r²SCAN puts the magnetic metals Cr, Fe and Co too low in energy beside many of their compounds, so this crystal's energy above the hull may be too high."], "caution": "Some of these results are doubtful; see the notes after them.", "values": {"host_band_gap_eV": 0.72, "stable_charges": [1, 0, -1], "transition_levels": [{"charges": "+1/0", "above_valence_band_eV": 0.35, "below_conduction_band_eV": 0.37}, {"charges": "0/-1", "above_valence_band_eV": 0.41, "below_conduction_band_eV": 0.31}], "formation_energy_with_fermi_level_at_valence_band_top_eV": {"+1": 2.3, "0": 2.65, "-1": 3.05, "-3": 4.77, "-4": 5.68}, "formation_energy_with_fermi_level_in_mid_gap_eV": 2.65, "growth_for_these_energies": {"favours_the_defect": "most", "chemical_potentials_from_elements_at_0_K_eV": {"Sn": -0.05}, "in_equilibrium_with": ["the phases into which the crystal would decompose, in its place", "elemental Co", "solid CoS from our own calculations", "solid Co₂Sn₃S₃ from Alexandria"]}, "capture_of_a_carrier": {"charge_before": 1, "captures": "electron", "zero_phonon_line_eV": 0.37, "relaxation_energy_eV": 0.06, "mean_phonon_energy_meV": null, "huang_rhys_factor": null, "classical_barrier_to_nonradiative_capture_eV": null, "emission_peak_if_radiative_eV": 0.3, "emission_width_at_300_K_eV": 0.14}}, "structure": {"cell": {"a": 5.252, "c": 13.528}, "sites": [["Co", "9d", 0.5, 0, 0.5], ["In", "3a", 0, 0, 0], ["Sn", "3b", 0, 0, 0.5], ["S", "6c", 0, 0, 0.279]], "relaxed_in": "r²SCAN", "starting_structure": "a calculated one from the Materials Project"}, "ground_state": {"method": "r²SCAN", "program": "our DFT code", "energy_above_hull_meV_per_atom": 34, "magnetic_order": "none"}, "notes_on_the_results": {"notes": ["Aligned by the mean electrostatic potential, HSE06's valence-band top lies 0.36 eV below r²SCAN's, and its conduction-band bottom 0.12 eV above r²SCAN's, whose gap is 0.24 eV with the supercell's settings. These values leave out spin–orbit coupling, which hardly changes the ground state's gap. Unless it is said below, a deep level stays put while those edges move, so its depth changes by that edge's shift.", "At a charge of 0, with four unpaired electrons, its 6 nearest Co (at first 2.63 Å away) move by under 0.05 Å on average, and its 2 nearest S (at first 2.99 Å away) move by under 0.05 Å on average. At a charge of −1, with three unpaired electrons, its 6 nearest Co (at first 2.63 Å away) move by under 0.05 Å on average, and its 2 nearest S (at first 2.99 Å away) move by under 0.05 Å on average. At a charge of +1, with five unpaired electrons, its 6 nearest Co (at first 2.63 Å away) move by under 0.05 Å on average, and its 2 nearest S (at first 2.99 Å away) move by under 0.05 Å on average.", "These energies put the crystal 34 meV per atom above its competing phases of other formulas, so it is taken as level with them, which narrows the chemical potentials' range or fixes them.", "At a charge of +1 the defect can capture an electron from the conduction-band bottom, which frees 0.37 eV. The atoms then move, by 1.2 amu^½ Å in mass-weighted distance, and give 0.06 eV to phonons, so the emission peaks at 0.30 eV. Of that relaxation, 0.03 eV is the correction for the cell's size, mostly for the ions' polarisation beyond it. The motion and its forces are only those within the cell. They relax too little within the cell for the phonons' energy to be told from noise, but by a classical estimate the band is 0.14 eV wide at half its height at 300 K. As it came, that energy is 32 meV, for a Huang–Rhys factor of 2.0, which is only for information. The two states' parabolas cross 0.36 eV up, which is the classical barrier to capture without light. Any error in HSE06's gap passes into these energies. With so little relaxation the barrier can't be told from noise either. In our tests in GaN, this method's emission peaks were 0.15 to 0.9 eV too low.", "The spin isn't settled, since with three unpaired electrons the charge of +1 lies only about 0.03 eV higher than with five; and with two unpaired electrons the charge of 0 lies only about 0.09 eV higher than with four; and with one unpaired electron the charge of −1 lies only about 0.10 eV higher than with three.", "These numbers aren't settled, and are only for information. With the Fermi level at the valence-band top, the formation energy came out at 4.58 eV at a charge of +2 and 3.86 eV at −2.", "At a charge of −3 and −4, where it isn't stable, the last carriers may be the band's own, which only so small a cell holds near the defect. The size correction reaches 2.1 eV, so the energy at a charge of −4 is less sure. The level (+1/0) lies inside r²SCAN's own valence band, and would leave the gap if it moved with that edge to HSE06's. The charge 0 is stable by only 0.03 eV, which is within this method's error, so it may not be stable at all. Each charge's spin was chosen at a k-point that splits degenerate levels, and in PBEsol unless another came close there, so a higher one may be the true one. HSE06 may make the gap of a non-magnetic compound of Co far too wide, as it does pyrite's by over 1 eV, so levels may lie nearer one edge or both than is given. The edges' error also passes into the formation energies of charged states, and of those with a shallow or localised carrier.", "The remaining notes are on the crystal's structure and ground state.", "In r²SCAN, a gap as narrow as this crystal's is often half the real one, or less."]}, "run_times": {"this_property": ["Our DFT code, r²SCAN single point (7 atoms, 108 k-points): 7 s on 4 vCPUs (AMD EPYC).", "Our DFT code, HSE06 single point with band energies, 2 runs (7 atoms, 5×5×5 k-mesh): 35 s (bands at 3 k-points) and 49 s (bands at 5 k-points) on 16 vCPUs (AMD EPYC).", "Our DFT code, HSE06 single point (7 atoms, 5×5×5 k-mesh): 21 s on 16 vCPUs (AMD EPYC).", "Our DFT code, r²SCAN single point with band energies (7 atoms, 6×6×6 k-mesh, bands at 4 k-points): 7 s on 4 vCPUs (AMD EPYC).", "Our DFT code, r²SCAN DFPT Γ-point phonons, permittivity and Born charges with their ground state (7 atoms, 7×7×7 k-mesh, further k-points of its own for the field's response): 45 s on 16 vCPUs (AMD EPYC).", "pydefect, finite-size charge corrections, 27 runs: 2 to 3 s each on 4 vCPUs, summing to 61 s.", "Its runs, timed or not, include those on the perfect crystal, and any on an element, but not those behind its hull of competing phases."]}}